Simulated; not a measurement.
{"formula": "NbOBr3", "space_group": "P-42_1m", "property": "dielectric response", "method": {"name": "r²SCAN perturbation theory for the field, and r²SCAN+rVV10 finite displacements for the vibrations, at 0 K", "program": "dft", "known_error": "In our tests against measurements, in r²SCAN, electronic permittivities under 5, in transition metals' compounds, were typically 10% off (4 crystals), and static ones under 20 were 4% off (85, mostly measured at room temperature)."}, "notes": ["The indices and the reflectance, at normal incidence, hold well below the gap and above the vibrations, and the polarisability is by Clausius and Mossotti's relation. A single permittivity is a mean over directions, and the single index and the reflectance follow from the mean electronic permittivity. The principal indices are listed lowest first, and the birefringence is their spread.", "Tensors have x along a and y in the plane of a and b, and a Born tensor is that of the atom at its site's listed position, with a row for each direction of the field. An element's sites are numbered in the structure's order.", "The listed frequencies are harmonic, at Γ and transverse, with each degenerate set given once. Stability away from Γ wasn't calculated.", "The static permittivity is for a cell that keeps its shape, so it leaves out any part from a piezoelectric strain.", "The remaining notes are on the crystal's structure and ground state.", "The gap of a halide in r²SCAN+rVV10 is typically 25 to 35% too narrow, by our tests."], "values": {"static_permittivity": 7.76, "electronic_permittivity": 4.63, "ionic_permittivity": 3.13, "refractive_index": 2.15, "principal_refractive_indices": [2.139, 2.158, 2.158], "birefringence": 0.018, "reflectance_below_the_gap": 0.134, "electronic_polarisability_Å3_per_formula_unit": 17.0, "static_permittivity_tensor": [[6.63, 0, 0], [0, 6.63, 0], [0, 0, 10.0]], "electronic_permittivity_tensor": [[4.66, 0, 0], [0, 4.66, 0], [0, 0, 4.58]], "born_charges_e": [{"site": "Nb", "mean": 5.54, "tensor": [[4.48, 0.43, 0.48], [0.43, 4.48, 0.48], [0.24, 0.24, 7.66]]}, {"site": "O", "mean": -2.83, "tensor": [[-0.83, -0.22, -0.39], [-0.22, -0.83, -0.39], [-0.18, -0.18, -6.83]]}, {"site": "Br1", "mean": -1.08, "tensor": [[-1.45, 0.43, -0.05], [0.43, -1.45, -0.05], [-0.02, -0.02, -0.34]]}, {"site": "Br2", "mean": -0.82, "tensor": [[-0.25, 0.03, 0], [0.17, -1.95, -0.18], [0.01, -0.09, -0.25]]}], "infrared_active_frequencies_cm-1": [41, 48, 61, 73, 78, 81, 82, 87, 93, 117, 122, 154, 183, 189, 257, 261, 263, 276, 316, 322, 618, 619], "permittivity_that_each_adds": [0.0, 0.0, 0.0, 0.01, 0.0, 0.0, 0.0, 0.01, 0.01, 0.03, 0.6, 0.06, 0.02, 0.29, 0.01, 0.08, 0.03, 0.6, 0.01, 0.2, 0.01, 1.13], "other_optical_frequencies_cm-1": [21, 32, 46, 53, 66, 71, 71, 76, 81, 88, 123, 140, 140, 185, 256, 257, 264, 268, 300, 308, 619], "highest_polar_longitudinal_frequency_cm-1": 820}, "structure": {"cell": {"a": 11.576, "c": 3.884}, "sites": [["Nb", "4e", 0.1255, 0.6255, 0.204], ["O", "4e", 0.1153, 0.6153, 0.7458], ["Br", "4e", 0.3933, 0.8933, 0.7381], ["Br", "8f", 0.1058, 0.8346, 0.2532]], "relaxed_in": "r²SCAN+rVV10", "starting_structure": "a calculated one from the Materials Project"}, "ground_state": {"method": "r²SCAN+rVV10", "program": "dft", "energy_above_hull_meV_per_atom": 0, "magnetic_order": "none"}, "notes_on_the_results": {"notes": ["Of the 3.13 that the ions add to the mean permittivity, 1.13 comes from the vibration at 619 cm⁻¹ (kinetic energy 90% O), 0.60 from that at 276 cm⁻¹ (52% O, 34% Nb and 14% Br) and 0.60 from that at 122 cm⁻¹ (59% Nb and 36% Br). The polar vibrations' mean frequency, weighted by what each adds and taken over inverse squares, is 214 cm⁻¹. That leaves out those under 122 cm⁻¹, which together add only 0.07.", "The lowest optical vibration's kinetic energy is 68% Br and 28% Nb, and the highest one's 90% O."]}, "run_times": {"this_property": ["r²SCAN+rVV10 finite-difference Γ-point phonons with their ground state (20 atoms, 32 k-points): 1.7 min on 16 vCPUs (AMD EPYC).", "r²SCAN DFPT permittivity and Born charges with their ground state (20 atoms, 32 k-points, further k-points of its own for the field's response): 31 s on 16 vCPUs (AMD EPYC).", "Together these used 35 vCPU-minutes."]}}